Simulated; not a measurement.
{"formula": "Hf2Pd2InSb", "space_group": "I-42d", "property": "surface energy and band edges", "of": {"face": "(0 0 1)", "terminations": ["2 Pd, with Hf2InSb at 1.59 Å beneath it as cut", "Hf2InSb, with 2 Pd at 1.59 Å beneath it as cut"]}, "method": {"name": "r²SCAN on a slab, with HSE06 for the band edges that are marked so", "program": "dft", "known_error": "In our tests on ten faces, ionisation energies were on average 0.4 eV off in HSE06 and 0.8 in r²SCAN, and up to 1.1 and 1.7 too low (MgO), and seven faces' affinities 0.3 and 0.4 eV off on average, and up to 0.9 and 1.2; the surface energy is untested."}, "notes": ["The band edges given are the crystal's own.", "The surface stress is rough: in our test on one face of a metal, it went from 0.8 to 1.9 N/m with the mesh and the thickness.", "The slab's two sides differ, so its energy and stress are their means, and any pair of numbers is in the order of the terminations.", "The slab is bare and stoichiometric. A learned potential (PET-OMat) chose its cut and starting positions, from which r²SCAN relaxed it, with its middle held. A reconstruction may have been missed.", "The values leave out spin–orbit coupling.", "The remaining notes are on the crystal's structure and ground state.", "In an intermetallic compound, boride, carbide or silicide of a transition metal, the gap in r²SCAN can be too wide as well as too narrow."], "caution": "Some of these results are doubtful; see the notes after them.", "structure": {"cell": {"a": 6.318, "c": 12.691}, "sites": [["Hf", "8c", 0, 0, 0.2449], ["Pd", "8d", 0.2566, 0.25, 0.125], ["In", "4a", 0, 0, 0], ["Sb", "4b", 0, 0, 0.5]], "relaxed_in": "r²SCAN", "starting_structure": "a calculated one from the Open Quantum Materials Database", "slab": {"atoms": 36, "thickness_A": 19.0, "surface_cell": {"a": 6.32, "b": 6.32, "gamma": 90.0}}}, "values": {"mean_surface_energy_J_per_m2": 1.79, "ionisation_energy_eV": [4.28, 4.29], "electron_affinity_eV": [3.82, 3.83], "ionisation_energy_hse06_eV": [4.25, 4.38], "electron_affinity_hse06_eV": [3.7, 3.83], "work_function_eV": [3.86, 3.86], "mean_tensile_surface_stress_averaged_over_directions_N_per_m": 1.9, "outer_atoms_move_out_from_slab_middle_A": [{"Pd": -0.14}, {"Hf": -0.1, "In": 0.16, "Sb": 0.09}]}, "ground_state": {"method": "r²SCAN", "program": "dft", "energy_above_hull_meV_per_atom": 0, "magnetic_order": "none"}, "notes_on_the_results": {"notes": ["The slab has no gap, because its faces have states of their own or charge passes between them. Moments or a larger reconstruction could open a gap and lower the energy.", "HSE06 was run on a mesh that is coarse for a slab with no gap, so its band edges are less sure.", "The cut breaks 10.0 Hf–Pd (2.73 to 2.75 Å), 5.0 Hf–In (3.11 Å), 5.0 Hf–Sb (3.24 Å), 5.0 Pd–In (2.76 Å) and 5.0 Pd–Sb (2.72 Å) bonds per nm², for the two new faces together.", "Another cut of this face gives 1.72 J/m²."]}, "run_times": {"this_property": ["The learned potential PET-OMat, first guess at the structure, which DFT may not use (12 atoms): 10 s on 4 vCPUs (AMD EPYC).", "The learned potential PET-OMat, screening and relaxations of candidate slabs, 3 runs (at most 128 atoms): from 48 s (1 face) to 4.4 min (13 faces) on 16 vCPUs, summing to 6.0 min.", "r²SCAN relaxation in a fixed cell, 13 runs (cell with vacuum): from 36 s (24 atoms, 16 k-points, 5 steps) to 3.2 min (72 atoms, 18 k-points, 4 steps) on 16 vCPUs, summing to 17 min.", "r²SCAN single point, 19 runs: from 17 s (48 atoms, 6 k-points, cell with vacuum) to 3.8 min (72 atoms, 45 k-points, cell with vacuum) on 16 vCPUs, summing to 26 min.", "r²SCAN single point, 6 runs: from 32 s (24 atoms, 9 k-points, cell with vacuum) to 73 s (24 atoms, 60 k-points) on 4 vCPUs (AMD EPYC), summing to 4.5 min.", "HSE06 single point with band energies (12 atoms, 75 k-points, bands at 4 k-points): 1.9 min on 16 vCPUs (Intel Xeon).", "r²SCAN single point with band energies (12 atoms, 75 k-points, bands at 1 k-point): 12 s on 4 vCPUs (AMD EPYC).", "r²SCAN single point with band energies, 2 runs (cell with vacuum): 69 s (36 atoms, 20 k-points, bands at 20 k-points) and 3.3 min (72 atoms, 10 k-points, bands at 14 k-points) on 16 vCPUs (AMD EPYC).", "HSE06 single point, 5 runs (cell with vacuum): from 69 s (24 atoms, 9 k-points) to 9.9 min (48 atoms, 8 k-points) on 16 vCPUs (AMD EPYC), summing to 22 min.", "Together these used 21 vCPU-hours.", "These runs were for 5 cuts of its faces together."]}}